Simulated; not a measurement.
{"formula": "CsPuMo2O8", "space_group": "P-3m1", "property": "refractive index and optical absorption", "method": {"name": "r²SCAN by independent particles, moved to HSE06's gap, without excitons, local fields, phonons or spin–orbit coupling", "program": "dft", "known_error": "In our test on PbTe, whose gap spin–orbit coupling nearly closes, this method falsely made it a solar cell of 28% efficiency."}, "notes": ["Spin–orbit coupling, which is left out, splits a partly filled f shell, and may change the gap and this spectrum markedly.", "The onsets share the error of HSE06's gap. We have no test on such magnets, and in our tests on four magnetic dioxides of actinides HSE06 missed the measured gap by 0.3 eV on average.", "The remaining notes are on the crystal's structure and ground state.", "A partly filled 5f shell has several states in r²SCAN, and a calculation can end in one that is up to 0.1 eV per atom above the lowest, with another gap and another ranking of the magnetic orders.", "r²SCAN puts the filled 5f levels of plutonium too high and the empty ones too low, so the real gap may be much wider than r²SCAN's, as it was by 1.5 to 2 eV in our tests of three dioxides.", "With spin–orbit coupling a gap in r²SCAN is usually too narrow, so it needn't be nearer the real one than the gap without.", "r²SCAN can choose the wrong magnetic order, or give one to a crystal that really has none."], "caution": "Some of these results are doubtful; see the notes after them.", "structure": {"cell": {"a": 6.017, "c": 8.391}, "sites": [["Cs", "1a", 0, 0, 0], ["Pu", "1b", 0, 0, 0.5], ["Mo", "2d", "1/3", "2/3", 0.2537], ["O", "2d", "1/3", "2/3", 0.0484], ["O", "6i", 0.1714, 0.8286, 0.323]], "relaxed_in": "r²SCAN", "starting_structure": "a calculated one from the Alexandria database"}, "values": {"refractive_index_at_long_wavelengths": 1.84, "electronic_permittivity": 3.37, "refractive_index_at_589_nm": 1.92, "refractive_index_at_589_nm_by_polarisation": {"across c": 1.94, "along c": 1.89}, "birefringence_at_long_wavelengths": 0.008, "birefringence_at_589_nm": 0.051, "abbe_number": null, "onset_of_direct_absorption_at_1_per_μm_eV": 2.7, "onset_above_band_gap_eV": 0.18, "onset_of_direct_absorption_at_10_per_μm_eV": 2.97, "direct_absorption_at_589_nm_per_μm": 0, "efficiency_of_an_ideal_solar_cell_0.5_μm_thick_by_direct_absorption_percent": 8.7}, "ground_state": {"method": "r²SCAN", "program": "dft", "energy_above_hull_meV_per_atom": 23, "magnetic_order": "ferromagnetic", "kind_of_order_is_decided_in_this_method": false}, "notes_on_the_results": {"notes": ["Spin–orbit coupling takes much of r²SCAN's gap, so this spectrum, which lacks it, may be far from the real one.", "Every transition is moved up by 1.78 eV, which makes the least direct gap 2.55 eV, as in HSE06. The band gap in HSE06 is 2.52 eV, and without phonons nothing is absorbed between the two.", "The transition across r²SCAN's least direct gap, at A, is forbidden or nearly so: its Kane energy 2|p|²/m is under 0.01 eV. No transition at that point up to 3.0 eV higher has a mean Kane energy of 1 eV.", "Some polarisation reaches 1 per μm at 2.68 eV, and at 2.91 eV all of them do, a spread of 0.23 eV. By axis, it is first reached at 2.68 eV across c and 2.91 eV along c.", "Up to 10 eV, the mean ε₂, smoothed by 0.1 eV, has peaks of 1.2 at 3.2 eV, 1.6 at 4.3 eV, 5.3 at 7.1 eV and 4.4 at 9.6 eV.", "The mean index rises by 0.1234 from 656 to 486 nm, for an Abbe number of 7.5, which doesn't count, since the crystal absorbs at or near those wavelengths.", "Sunlight (AM1.5G) offers 6.0 mA/cm² above the band gap of 2.52 eV, of which a film 500 nm thick on a mirror, with no reflection at its front, absorbs 4.3. With only the radiative loss of a perfect absorber with that gap, a film's efficiency would be 8.7%. That is as uncertain as the absorption near the edge.", "The shift exceeds the gap that it corrects, so the strength of the absorption near the edge is uncertain. Where that absorption is strong, the index is uncertain too, even at long wavelengths. In a magnet one shift for all transitions is crude, and those within an ion's own shell, which colour many such crystals, are missing. With Pu, spin–orbit coupling could lower the edge by anything from almost nothing to about 1.2 eV, and no value from this spectrum is corrected for that. If p, d or f levels of Pu form a band edge, spin–orbit coupling mixes them, which can brighten a weak or forbidden transition, though not one that parity forbids, and can shrink the spread between polarisations. r²SCAN misplaces the f levels of Pu, so the transitions from or to them are unreliable.", "The remaining notes are on the crystal's structure and ground state.", "The ground state's moments on plutonium are the spins alone, without the orbital moments that spin–orbit coupling brings. The real moments on plutonium, and their order, may be quite different, or they may vanish.", "The magnetic order is undecided, since the lowest states are too close to rank with confidence."]}, "run_times": {"this_property": ["HSE06 single point with band energies, 2 runs (12 atoms, 36 k-points, bands at 3 k-points, spin-polarised): 2.8 to 3.1 min each on 16 vCPUs.", "PBEsol+U single point, 2 runs (12 atoms, 18 k-points, spin-polarised): 17 to 18 s each on 4 vCPUs (Intel Xeon).", "PBEsol+U search for the lowest filling of the orbitals (12 atoms, 18 k-points, spin-polarised, light settings): 3.4 min on 4 vCPUs (Intel Xeon).", "r²SCAN single point with independent-particle optics, 2 runs (12 atoms, 144 k-points, spin-polarised): 1.7 min (1 k-point for the optics, 40 empty bands) and 38 min (72 empty bands, k·p interpolation between the k-points) on 4 vCPUs (Intel Xeon).", "Together these used 4.5 vCPU-hours."]}}